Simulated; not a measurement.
{"formula": "NbMn3Rh4", "space_group": "P4/mmm", "property": "plasma frequency and Fermi velocity", "method": {"name": "r²SCAN", "program": "The DFT code and BoltzTraP2 26.3.1", "known_error": "In our tests on 28 metals, its plasma frequencies missed the measured ones by 13% in the median and were mostly too high, most of all in the magnets Fe and FeSn, at 1.7 and 2.6 times the measured."}, "notes": ["BoltzTraP2 interpolated the bands from 1056 irreducible k-points. The sums over the Fermi surface are at 300 K, without spin–orbit coupling. The plasma frequency is Drude's, unscreened. All electrons are taken to have one mean free path λ, which isn't calculated. Correlations that make electrons heavier are left out.", "These are the figures of the magnetic order that is given, and can change much with that order.", "The remaining notes are on the crystal's structure and ground state.", "r²SCAN can give a metal moments that are too large, or that the real one lacks, and can choose the wrong order.", "r²SCAN's large moments on Mn made several metals' volumes over 5% too large in our tests."], "structure": {"cell": {"a": 4.348, "c": 6.177}, "sites": [["Nb", "1a", 0, 0, 0], ["Mn", "1b", 0, 0, 0.5], ["Mn", "1c", 0.5, 0.5, 0], ["Mn", "1d", 0.5, 0.5, 0.5], ["Rh", "4i", 0, 0.5, 0.2494]], "relaxed_in": "r²SCAN", "starting_structure": "a calculated one from the Alexandria database"}, "values": {"plasma_frequency_eV": 2.89, "rms_fermi_velocity_1e5_m_per_s": 4.27, "resistivity_times_mean_free_path_1e-16_ohm_m2": 28.0, "lowest_plasma_frequency_eV": 2.14, "highest_plasma_frequency_eV": 3.2, "resistivity_times_mean_free_path_along_best_axis_1e-16_ohm_m2": 22.8, "resistivity_times_mean_free_path_along_worst_axis_1e-16_ohm_m2": 51.2, "spin_polarisation_of_current_percent": 23}, "ground_state": {"method": "r²SCAN", "program": "dft", "energy_above_hull_meV_per_atom": 0, "magnetic_order": "ferromagnetic"}, "notes_on_the_results": {"notes": ["The plasma frequency is 3.20 eV in the ab plane and 2.14 along c, with a root mean square of 2.89.", "The resistivity times λ is 22.8 × 10⁻¹⁶ Ω m² in the ab plane and 51.2 along c, with a harmonic mean of 28.0.", "The mean plasma frequency is 2.26 eV for the majority spin and 1.80 eV for the minority spin, which add in squares. In these sums the two spins have 0.19 and 0.06 states per eV and atom, with root-mean-square velocities of 3.85 and 5.36 × 10⁵ m/s. With one relaxation time, the current's spin polarisation is 23%, in favour of the majority spin."]}, "run_times": {"this_property": ["r²SCAN single point with band energies, 9 runs (8 atoms, 720 k-points, spin-polarised): from 10 s (bands at 75 k-points) to 43 s (bands at 352 k-points) on 16 vCPUs (AMD EPYC), summing to 2.7 min.", "BoltzTraP2, band interpolation and Boltzmann transport, 4 runs (8 atoms): from 6 s (11 bands, 75 irreducible k-points) to 16 s (12 bands, 1,056 irreducible k-points) on 4 vCPUs (AMD EPYC), summing to 39 s.", "Together these used 46 vCPU-minutes."]}}